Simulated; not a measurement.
{"formula": "InCr(BF4)2", "space_group": "C2/m", "property": "plasma frequency and Fermi velocity", "method": {"name": "r²SCAN+U (U = 1 eV on Cr)", "program": "The DFT code and BoltzTraP2 26.3.1", "known_error": "In our tests on 28 metals, its plasma frequencies missed the measured ones by 13% in the median and were mostly too high, most of all in the magnets Fe and FeSn, at 1.7 and 2.6 times the measured."}, "notes": ["BoltzTraP2 interpolated the bands from 466 irreducible k-points. The sums over the Fermi surface are at 300 K, without spin–orbit coupling. The plasma frequency is Drude's, unscreened. All electrons are taken to have one mean free path λ, which isn't calculated. Correlations that make electrons heavier are left out.", "These figures depend on the U, and this method can leave a real Mott insulator metallic.", "These are the figures of the magnetic order that is given, and can change much with that order.", "The remaining notes are on the crystal's structure and ground state.", "r²SCAN+U can choose the wrong magnetic order, or give one to a crystal that really has none."], "caution": "Some of these results are doubtful; see the notes after them.", "values": {"plasma_frequency_eV": 0.7, "resistivity_times_mean_free_path_1e-16_ohm_m2": 186, "lowest_plasma_frequency_eV": 0.06, "highest_plasma_frequency_eV": 1.15, "resistivity_times_mean_free_path_along_best_axis_1e-16_ohm_m2": 85.2, "resistivity_times_mean_free_path_along_worst_axis_1e-16_ohm_m2": null}, "structure": {"cell": {"a": 12.28, "b": 5.204, "c": 5.857, "beta": 108.36}, "sites": [["In", "2a", 0, 0, 0], ["Cr", "2c", 0, 0, 0.5], ["B", "4i", 0.337, 0, 0.2581], ["F", "4i", 0.224, 0, 0.112], ["F", "4i", 0.4126, 0, 0.123], ["F", "8j", 0.1415, 0.2802, 0.5917]], "relaxed_in": "r²SCAN+U (U = 1 eV on Cr)", "starting_structure": "a calculated one from the Alexandria database"}, "ground_state": {"method": "r²SCAN+U", "program": "dft", "energy_above_hull_meV_per_atom": 102, "magnetic_order": "antiferromagnetic"}, "notes_on_the_results": {"notes": ["The plasma frequency is 1.15 eV along c, 0.34 along b and 0.06 normal to the bc plane, with a root mean square of 0.70. On their own k-mesh, these sums have 0.18 states per eV and atom at the Fermi level.", "The resistivity times λ is 85.2 × 10⁻¹⁶ Ω m² along c, 231 along b and 15000 normal to the bc plane, with a harmonic mean of 186. A product of over 999 isn't given as a value, since it is only rough, and the k-mesh's noise can make it far too low.", "A plasma frequency under 0.2 eV may be mostly the k-mesh's noise.", "Its free electrons move almost only along one direction. Such a metal often opens a gap by a Peierls distortion, which needs a larger cell or less symmetry than the relaxation allows.", "The remaining notes are on the crystal's structure and ground state.", "The crystal's relaxation began in space group P-3m1 with 12 atoms in the primitive cell, and didn't keep that symmetry.", "The lowest calculated mixture of competing phases rests on the fitted energy of Cr, with which that metal's compounds are usually off by 0.1 eV for each of its atoms, and seldom by over 0.3. Alloys and other metal-rich compounds of Cr are left out in r²SCAN+U, and one of them might lower the mixture.", "The ground state's Fermi level lies about 0.2 eV above a gap of about 0.8 eV, with 2 electrons between them for every 24 atoms, and about 0.7 eV below a gap of about 0.4 eV, with 2 holes between them for every 24 atoms.", "The crystal comes out as a metal with its U, which suits insulators: a U favours moments, and an order of charges or orbitals that would open a gap can be missed."]}, "run_times": {"this_property": ["r²SCAN+U single point with band energies, 5 runs (24 atoms, 144 k-points, spin-polarised): from 30 s (bands at 69 k-points) to 90 s (bands at 320 k-points) on 16 vCPUs (AMD EPYC), summing to 5.5 min.", "BoltzTraP2, band interpolation and Boltzmann transport, 3 runs (24 atoms, 4 bands): from 2 s (69 irreducible k-points) to 4 s (466 irreducible k-points) on 4 vCPUs (Intel Xeon), summing to 9 s.", "Together these used 89 vCPU-minutes."]}}